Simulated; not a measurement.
{"formula": "Hf3Fe4Ge4", "space_group": "Immm", "property": "magnetic ground state among collinear orders", "method": {"name": "r²SCAN", "program": "dft", "known_error": "On metals of V to Ni other than oxides and halides in our tests, it told rightly whether a magnet has a net moment or is an antiferromagnet in 82 of 96, made strong magnets' net moments 14% too large on average, and gave moments to 13 of 22 that have no magnetic order. Its competing phases and elements may have used any of our builds. Put on one zero, their energies agreed within 0.13 meV per atom in nine of ten, but about one magnetic run in fifty ended in another state."}, "notes": ["The moments are spins alone, and a site's is that within a sphere whose radius is about 0.4 of its atom's shortest bond.", "The values with spin–orbit coupling rest on a further run, with no atom moved and the spins started along c. All the others leave it out.", "r²SCAN puts the magnetic metals Cr, Fe and Co too low in energy beside many of their compounds, so one that has been made can seem unstable, most of all where that element is among its competing phases.", "Plain r²SCAN's moments in the antiferromagnetic metals that we tested were about right where the measured ones are large, but 1 to 2 μB too high where those are about 2 μB or less. Plain r²SCAN also gives moments, small or large, to many metals that have no magnetic order."], "caution": "Some of these results are doubtful; see the notes after them.", "structure": {"cell": {"a": 3.692, "b": 6.982, "c": 13.149}, "sites": [["Hf", "2a", 0, 0, 0], ["Hf", "4j", 0.5, 0, 0.3773], ["Fe", "8l", 0, 0.2949, 0.3234], ["Ge", "4h", 0, 0.1992, 0.5], ["Ge", "4i", 0, 0, 0.2172]], "relaxed_in": "r²SCAN", "starting_structure": "a calculated one from the Alexandria database"}, "values": {"magnetic_order": "antiferromagnetic", "kind_of_order_is_decided_in_this_method": true, "net_moment_μB_per_formula_unit": 0.0, "site_moments_μB": {"Fe": [2.39, -2.39]}, "with_spin_orbit": {"sizes_of_spin_moments_μB": {"Fe": 2.39}}, "without_it_on_the_same_k_points": {"sizes_of_spin_moments_μB": {"Fe": 2.39}}, "list_of_orders": [{"order": "the ground state's order (spins opposed in none of the Fe–Fe pairs at 2.74 Å, all at 2.86 Å and all at 4.64 Å)", "energy_meV_per_magnetic_atom": -44}, {"order": "spins opposed in none of the Fe–Fe pairs at 2.74 Å, all at 2.86 Å and none at 4.64 Å", "energy_meV_per_magnetic_atom": -19.9}, {"order": "parallel spins", "energy_meV_per_magnetic_atom": 0}, {"order": "spins opposed in none of the Fe–Fe pairs at 2.74 Å, none at 2.86 Å and all at 4.64 Å", "energy_meV_per_magnetic_atom": 22}, {"order": "spins opposed in all of the Fe–Fe pairs at 2.74 Å, none at 2.86 Å and all at 4.64 Å", "energy_meV_per_magnetic_atom": 68}]}, "ground_state": {"method": "r²SCAN", "program": "dft", "energy_above_hull_meV_per_atom": 57}, "notes_on_the_results": {"notes": ["By their coarse meshes of k-points, the list's energies can be several meV off.", "Spins are parallel out to 2.74 Å, and opposed in all of the Fe–Fe pairs at 2.86 Å and in none at 3.69 Å.", "This is the lowest state found from 24 collinear starts. The list's distances and energies, per Fe, are from rougher runs with fewer k-points, on one structure close to the final one. With the two compared states relaxed and with the full k-points, this state lies 32 meV per Fe below parallel spins. The list leaves out further states, from +73 up."]}}